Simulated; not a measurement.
{"formula": "CsVF4", "space_group": "P2/c", "property": "magnetic ground state among collinear orders", "method": {"name": "r²SCAN+U (U = 1 eV on V)", "program": "dft", "known_error": "On oxides and halides with a U in our tests, it told rightly whether a magnet has a net moment or is an antiferromagnet in 158 of 184, missed measured ordered moments by 0.3 μB on average, and gave an order to 10 of 11 that really have none. Its competing phases and elements may have used one too. Put on one zero, their energies agreed within 0.13 meV per atom in nine of ten, but about one magnetic run in fifty ended in another state."}, "notes": ["The moments are spins alone, and a site's is that within a sphere whose radius is about 0.4 of its atom's shortest bond.", "A label such as V2 counts that element's sites, in the structure's order.", "In our tests on five chlorides and bromides, the gap in r²SCAN with a U was up to 1.5 eV too narrow. We have tested no fluoride, whose gap may be several eV too narrow.", "With a U, an order of the d orbitals can distort a crystal far more than it really does."], "caution": "Some of these results are doubtful; see the notes after them.", "values": {"magnetic_order": "antiferromagnetic", "kind_of_order_is_decided_in_this_method": false, "net_moment_μB_per_formula_unit": 0.0, "site_moments_μB": {"V2": [1.5, -1.5], "V1": [1.5, -1.5]}, "list_of_orders": [{"order": "the ground state's order (spins opposed in all of the V1–V2 pairs at 3.87 Å, all at 3.88 Å and all of the V2–V2 pairs at 6.58 Å)", "energy_meV_per_magnetic_atom": -2.0}, {"order": "spins opposed in all of the V1–V2 pairs at 3.87 Å, all at 3.88 Å and none of the V2–V2 pairs at 6.58 Å", "energy_meV_per_magnetic_atom": -2.0}, {"order": "spins opposed in all of the V1–V2 pairs at 3.87 Å, half at 3.88 Å and all of the V2–V2 pairs at 6.58 Å", "energy_meV_per_magnetic_atom": -1.6}, {"order": "parallel spins", "energy_meV_per_magnetic_atom": 0}]}, "structure": {"cell": {"a": 7.757, "b": 6.568, "c": 10.971, "beta": 134.73}, "sites": [["Cs", "2e", 0, 0.4513, 0.25], ["Cs", "2f", 0.5, 0.5194, 0.25], ["V", "2a", 0, 0, 0], ["V", "2d", 0.5, 0, 0], ["F", "4g", 0.014, 0.2845, 0.9848], ["F", "4g", 0.2066, 0.0284, 0.2451], ["F", "4g", 0.2952, 0.0439, 0.5402], ["F", "4g", 0.4552, 0.2841, 0.987]], "relaxed_in": "r²SCAN+U (U = 1 eV on V)", "starting_structure": "a calculated one from the Materials Project"}, "ground_state": {"method": "r²SCAN+U", "program": "dft", "energy_above_hull_meV_per_atom": 0}, "notes_on_the_results": {"notes": ["By their coarse meshes of k-points, the list's energies can be several meV off.", "The crystal's structure is within 0.1 Å of space group Pmmn.", "The crystal's relaxation began in space group Pmmn with 24 atoms in the primitive cell, and didn't keep that symmetry.", "The magnetic order is undecided, since the lowest states are too close to rank with confidence. One of them has a net moment of 1.0 μB per formula unit, and the values are for another. Spins are opposed in all of the V1–V2 pairs at 3.88 Å and in all at 3.90 Å. The spins form alternating (210) layers, 2.5 Å apart. The pairs that F bridges at over 140° are V–F–V at 3.88 Å (155°) and 3.90 Å (160°), all opposed.", "This is the lowest state found from 27 collinear starts. The list's distances and energies, per V, are from rougher runs with fewer k-points, on the structure relaxed from parallel spins. With the two compared states relaxed and with the full k-points, this state lies 3.1 meV per V below parallel spins. In the rougher runs, an opposed order at −2.0 meV per V has a gap in r²SCAN+U that is 0.17 eV wider than parallel spins'. The list leaves out further states, from −1.6 up.", "The electrons with a U may settle in several states, and this is the lowest that a search found in this cell. The orbitals with a U have less symmetry than the starting structure, and the atoms were free to follow."]}}